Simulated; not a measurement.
{"formula": "LaMnF7", "space_group": "P2_1/c", "property": "orbital make-up of the electronic states", "method": {"name": "r²SCAN+U (U = 1.7 eV on Mn), with Löwdin's projections of the states", "program": "our DFT code", "known_error": "In our tests on eleven compounds of Cr to Ni, VASP's U, which acts on other orbitals than our DFT code's, gave the d states 1 to 9 points more of the valence edge, in one made the lowest empty state another band's, and moved the d states' centre up by up to 0.4 eV and the anion's p down by up to 0.6 in the five where those were compared, while another choice of orbitals often changes a share by 10 to 60% of itself."}, "notes": ["Our DFT code projects the states on free atoms' orbitals, made orthogonal by Löwdin's method, and our own script averages over energy, so counts and shares are approximate.", "A shell's centre is the mean energy of the middle 80% of its filled states, over all its element's atoms, and its marks are the means around their 10% and 90% points. Its count includes its share of the bonds, so a formally empty shell has one too.", "What a shell has below the lowest energy that is counted, as in the 2s bands of N, O and F, is left out, so its count can be short.", "Energies are from the valence-band top, and states are counted down to −12 eV. A shell may have gaps between its marks, so its centre is a mean and needn't be a level. Weight in a distant band can pull a mark far out, and the centre too.", "The U lowers the filled states of the shell that it acts on and raises the empty ones, so these figures depend on its size.", "The shares of the highest filled and the lowest empty state are means over any states that are degenerate with them. Those within 0.3 eV can differ, since a flatter band nearby can outweigh that state.", "The rest of the states lies in shells that aren't named, such as most elements' outer s, or in no orbital, as between the atoms. Most metals' empty p shells aren't projected on, so their neighbours' counts and shares take in part of that weight.", "The d shell of La is wide enough to take in part of the neighbours' states, so its weight in the filled states can be too high.", "The f shell of La is empty in the free atom, so its count is mixed in from other states, and its weight in the filled states depends much on the projection.", "The remaining notes are on the crystal's structure and ground state.", "In our tests on five chlorides and bromides, the gap in r²SCAN with a U was up to 1.5 eV too narrow. We have tested no fluoride, whose gap may be several eV too narrow.", "r²SCAN+U can choose the wrong magnetic order, or give one to a crystal that really has none."], "caution": "The crystal's structure or ground state is in some doubt; see the notes after the results.", "values": {"filled_shells": {"La 5d": {"electrons_per_atom": 0.8, "centre_eV": -2.19, "lower_mark_eV": -4.0, "upper_mark_eV": -0.8}, "La 4f": {"electrons_per_atom": 0.2, "centre_eV": -1.37, "lower_mark_eV": -3.4, "upper_mark_eV": -0.4}, "Mn 3d": {"electrons_per_atom": 4.5, "centre_eV": -3.32, "lower_mark_eV": -4.4, "upper_mark_eV": -0.2}, "F 2p": {"electrons_per_atom": 5.5, "centre_eV": -1.59, "lower_mark_eV": -3.7, "upper_mark_eV": -0.3}}, "shares_within_0.3_eV_of_the_valence_band_top_percent": {"F 2p": 79, "Mn 3d": 19, "the rest": 1}, "shares_within_0.3_eV_of_the_conduction_band_bottom_percent": {"Mn 3d": 59, "F 2p": 33, "La 5d": 2, "La 4f": 1, "the rest": 5}, "shares_of_the_highest_filled_state_percent": {"F 2p": 78, "Mn 3d": 20, "the rest": 1}, "shares_of_the_lowest_empty_state_percent": {"Mn 3d": 60, "F 2p": 32, "La 5d": 1, "La 4f": 1, "the rest": 6}}, "structure": {"cell": {"a": 9.113, "b": 5.428, "c": 12.212, "beta": 118.92}, "sites": [["La", "4e", 0.1904, 0.238, 0.2619], ["Mn", "4e", 0.2768, 0.7436, 0.042], ["F", "4e", 0.0407, 0.6297, 0.7237], ["F", "4e", 0.0506, 0.7372, 0.954], ["F", "4e", 0.2673, 0.5616, 0.163], ["F", "4e", 0.2713, 0.0198, 0.1225], ["F", "4e", 0.2888, 0.5728, 0.4234], ["F", "4e", 0.2848, 0.0358, 0.4638], ["F", "4e", 0.4969, 0.2387, 0.3675]], "relaxed_in": "r²SCAN+U (U = 1.7 eV on Mn)", "starting_structure": "a guess, made by putting other elements into another crystal's structure, and relaxing or resizing it with learned potentials"}, "ground_state": {"method": "r²SCAN+U", "program": "our DFT code", "energy_above_hull_meV_per_atom": 0, "magnetic_order": "antiferromagnetic", "kind_of_order_is_decided_in_this_method": false}, "notes_on_the_results": {"notes": ["The remaining notes are on the crystal's structure and ground state.", "The magnetic order is undecided, since the lowest states are too close to rank with confidence.", "The gap depends on the order: in r²SCAN+U and on the same k-points, another state, with a net moment of 1.5 μB per formula unit, has a gap that is 0.09 eV narrower."]}, "run_times": {"this_property": ["Our DFT code, r²SCAN+U single point with density of states (36 atoms, 45 k-points, 420-point k-mesh for the density of states, spin-polarised): 7.2 min on 16 vCPUs (AMD EPYC)."]}}